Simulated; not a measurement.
{"formula": "Cs2Hg3S4", "space_group": "Ibam", "property": "relaxed structure and ground state", "method": {"name": "optB88-vdW", "program": "VASP 6.6.1", "in_general": "The crystal is relaxed with density functional theory in VASP, a plane-wave PAW code, using optB88-vdW, a nonlocal van der Waals functional, with spin. DFT starts from a learned potential's guess (PET-MAD or PET-OMat) where that lies near the starting structure, and from the starting structure too where the guess goes far. A few collinear magnetic orders are tried wherever a moment survives, and the relaxation keeps the starting symmetry unless such an order lowers it. All this is at 0 K, for perfectly ordered crystals, without zero-point energy, spin–orbit coupling or a Hubbard U. VASP gives the energies, forces and stresses, and our own optimiser moves the atoms and the cell, with the stress corrected for the finite cutoff."}, "structure": {"cell": {"a": 6.325, "b": 11.823, "c": 14.405}, "sites": [["Cs", "8j", 0.2408, 0.3796, 0], ["Hg", "4a", 0, 0, 0.25], ["Hg", "8g", 0, 0.3437, 0.25], ["S", "16k", 0.2228, 0.1321, 0.1396]], "relaxed_in": "optB88-vdW", "starting_structure": "a measured one from the Crystallography Open Database", "before_relaxation": {"space_group": "Ibam", "cell": {"a": 6.278, "b": 11.601, "c": 14.431}, "sites": [["Cs", "8j", 0.2418, 0.3788, 0], ["Hg", "4a", 0, 0, 0.25], ["Hg", "8g", 0, 0.3402, 0.25], ["S", "16k", 0.2205, 0.1316, 0.143]]}}, "values": {"volume_Å3_per_atom": 29.92, "density_g_per_cm3": 6.14, "formation_energy_eV_per_atom": -0.666, "band_gap_eV": 1.71, "least_direct_gap_eV": 1.72, "magnetic_order": "none"}, "measured": ["Measured at 293 K: a = 6.278 Å, b = 11.601 Å and c = 14.431 Å (Islam et al., Chemistry of Materials, 2014; COD 4002165). The relaxed volume is 2.5% larger. In the measured cell, the relaxed fractional coordinates put every atom within 0.06 Å of its measured place."], "notes_on_the_results": {"notes": ["Relaxed Cs₂Hg₃S₄: space group Ibam, 18 atoms in the primitive cell, 29.92 Å³ per atom, 6.14 g/cm³", "Neighbours: Cs has 8 S at 3.55 to 3.85 Å [CsS₈ cube]. Hg1 has 4 S at 2.64 Å [HgS₄ tetrahedron, angles 106 to 115°]. Hg2 has 2 S at 2.38 Å (166° apart) [2 more S at 3.28 Å]. S has 2 Hg at 2.38 and 2.64 Å (94° apart) and 4 Cs at 3.55 to 3.85 Å. The shortest Hg–Hg distance is 3.66 Å and Cs–Hg 3.93 Å.", "Formation energy: −0.666 eV per atom, from bcc Cs (space group Im-3m), β-Hg (space group I4/mmm; optB88-vdW puts this form 26 meV per atom lower than α-Hg) and orthorhombic S₈ (space group Fddd).", "Magnetism: no moments survive from a start with parallel spins.", "Band gap (optB88-vdW): 1.71 eV, indirect, from a point near k = (0, 0.29, 0) to Γ. At their nearest, the two edges' k-points lie 0.15 Å⁻¹ apart. The least direct gap is 1.72 eV, at Γ. Here k is in the reciprocal axes of the conventional cell."]}, "run_times": {"this_calculation": ["VASP, optB88-vdW single point, 2 runs (18 atoms): 2.0 min (12 k-points, spin-polarised, light settings) and 2.1 min (45 k-points) on 32 vCPUs (AMD EPYC).", "The learned potential PET-OMat, finite-difference Hessian to precondition DFT's relaxation (18 atoms): 9 s on 4 vCPUs (AMD EPYC).", "VASP, optB88-vdW relaxation (18 atoms, 12 k-points, 4 steps): 4.4 min on 32 vCPUs (AMD EPYC).", "VASP, optB88-vdW single point with band energies (18 atoms, 24 k-points, bands at 70 k-points): 6.7 min on 32 vCPUs (Intel Xeon).", "Together these used 8.2 vCPU-hours."]}}